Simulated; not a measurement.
{"formula": "KH4F5", "space_group": "I4_1/a", "property": "refractive index and optical absorption", "method": {"name": "r²SCAN by independent particles, moved to HSE06's gap, without excitons, local fields, phonons or spin–orbit coupling", "program": "dft", "known_error": "In our tests on 54 crystals with direct gaps over 1.2 eV, it missed the refractive index measured below the gap by 3% on average, while Abbe numbers were about a quarter too high, and absorption near the edge was often only half the measured."}, "notes": ["The onsets rest on HSE06's gap, which is too narrow in such halides, and leave out excitons, which lower a real edge and so take back part of that error. In our tests on five, that gap lay from 1.5 eV under the measured edge of absorption to 0.3 above it.", "The remaining notes are on the crystal's structure and ground state.", "The gap of a halide in r²SCAN is typically 25 to 35% too narrow, by our tests."], "caution": "The crystal's structure or ground state is in some doubt; see the notes after the results.", "values": {"refractive_index_at_long_wavelengths": 1.29, "electronic_permittivity": 1.67, "refractive_index_at_589_nm": 1.3, "refractive_index_at_589_nm_by_polarisation": {"across c": 1.3, "along c": 1.29}, "birefringence_at_long_wavelengths": 0.005, "birefringence_at_589_nm": 0.005, "abbe_number": 130, "onset_of_direct_absorption_at_1_per_μm_eV": 10.02, "onset_above_band_gap_eV": 0.08, "onset_of_direct_absorption_at_10_per_μm_eV": 10.69, "direct_absorption_at_589_nm_per_μm": 0, "efficiency_of_an_ideal_solar_cell_0.5_μm_thick_by_direct_absorption_percent": 0.0}, "structure": {"origin_choice": 2, "cell": {"a": 6.215, "c": 12.791}, "sites": [["K", "4a", 0, 0.25, 0.125], ["H", "16f", 0.1218, 0.0961, 0.6885], ["F", "4b", 0, 0.25, 0.625], ["F", "16f", 0.2045, 0.4927, 0.2714]], "relaxed_in": "r²SCAN", "starting_structure": "a measured one from the Crystallography Open Database"}, "ground_state": {"method": "r²SCAN", "program": "dft", "energy_above_hull_meV_per_atom": 0, "magnetic_order": "none"}, "notes_on_the_results": {"notes": ["Every transition is moved up by 1.47 eV, which makes the least direct gap 9.97 eV, as in HSE06. The band gap in HSE06 is 9.95 eV, and without phonons nothing is absorbed between the two.", "The transition across r²SCAN's least direct gap, at Γ, is allowed: its Kane energy 2|p|²/m is 1.49 eV, as a mean over polarisations (1.4 across c and 1.7 along c). That is summed over the 3 transitions within about 0.03 eV of the lowest.", "Up to 17 eV, the mean ε₂, smoothed, has peaks of 0.64 at 13.4 eV, 1.1 at 15.5 eV and 0.90 at 16.7 eV.", "The remaining notes are on the crystal's structure and ground state.", "Its volume ends 8% smaller than in the measured structure from which it began, which is beyond the usual error."]}, "run_times": {"this_property": ["HSE06 single point with band energies (20 atoms, 3×3×3 k-mesh, bands at 4 k-points): 13 s on 16 vCPUs (AMD EPYC).", "r²SCAN single point with independent-particle optics, 2 runs (20 atoms, 75 k-points): 9 s (1 k-point for the optics, 49 empty bands) and 1.9 min (71 empty bands) on 4 vCPUs (AMD EPYC).", "Together these used 11 vCPU-minutes."]}}